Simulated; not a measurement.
{"formula": "K3La2SmS6", "space_group": "C2/m", "property": "band gap", "method": {"name": "HSE06, without phonons or spin–orbit coupling", "program": "our DFT code", "known_error": "In our tests on six semiconductors with 4f electrons in the core, HSE06's gap was narrower than the measured one, mostly an edge of absorption, by 0.35 eV on average and by up to 0.6."}, "notes": ["Real 4f levels can lie within the gap, and absorb light below it.", "Coordinates of k are in the reciprocal axes of the conventional cell.", "The remaining notes are on the crystal's structure and ground state.", "Sm is calculated as trivalent, with its 4f electrons held in the core, so their moment and levels are left out. Its PAW file is pslibrary's, regenerated with an added f projector that was set by agreement with VASP.", "Sm's empty 4f level may really lie below the conduction band, and narrow the gap."], "structure": {"cell": {"a": 7.306, "b": 12.654, "c": 7.663, "beta": 108.54}, "sites": [["K", "2a", 0, 0, 0], ["K", "4g", 0, 0.3329, 0], ["La", "4h", 0, 0.1666, 0.5], ["Sm", "2d", 0, 0.5, 0.5], ["S", "4i", 0.2443, 0, 0.7106], ["S", "8j", 0.2332, 0.337, 0.7108]], "relaxed_in": "r²SCAN+rVV10", "starting_structure": "a calculated one from the Alexandria database"}, "values": {"band_gap_eV": 3.38, "gap_type": "indirect", "valence_top_at": "Γ", "conduction_bottom_at": "zone-boundary point k = (0, 1, 0)", "least_direct_gap_eV": 3.6, "least_direct_gap_at": "zone-boundary point k = (0, 1, 0)"}, "ground_state": {"method": "r²SCAN+rVV10", "program": "our DFT code", "energy_above_hull_meV_per_atom": 2, "band_gap_eV": 2.82, "magnetic_order_without_4f_moments": "none"}, "run_times": {"this_property": ["Our DFT code, HSE06 single point with band energies (12 atoms, 30 k-points, bands at 4 k-points): 2.1 min on 16 vCPUs (Intel Xeon)."]}}